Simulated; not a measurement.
{"formula": "Li3Tl", "space_group": "Fm-3m", "property": "Bader charges", "method": {"name": "r²SCAN, with Bader's analysis of the density", "program": "our DFT code", "known_error": "In our tests on over 100 crystals, our DFT code's and VASP's mean charges of an element differed by 0.01 e in the median, and by about 0.3 e at most, in perchlorates, where our DFT code's match a calculation with all the electrons."}, "notes": ["A Bader charge is not an oxidation state: in a salt it's usually smaller, and in an alloy it also counts how the atoms share the space.", "Our own script averages the atoms' charges, and gives any maximum of the density on a bond between two like atoms of a non-metal or metalloid to those atoms.", "Electrons between the atoms, as in an electride, count as an atom's unless the density has a maximum there.", "The values leave out spin–orbit coupling."], "values": {"mean_charges_e": {"Li": 0.84, "Tl": -2.53}, "mean_basin_volumes_Å3": {"Li": 4.1, "Tl": 60.9}}, "structure": {"cell": {"a": 6.64}, "sites": [["Li", "4a", 0, 0, 0], ["Li", "8c", 0.25, 0.25, 0.25], ["Tl", "4b", 0.5, 0.5, 0.5]], "relaxed_in": "r²SCAN", "starting_structure": "a measured one from the Crystallography Open Database"}, "ground_state": {"method": "r²SCAN", "program": "our DFT code", "energy_above_hull_meV_per_atom": 0, "magnetic_order": "none"}, "run_times": {"this_property": ["Our DFT code, r²SCAN single point with Bader charges (4 atoms, 14×14×14 k-mesh): 4 s on 4 vCPUs (AMD EPYC)."]}}